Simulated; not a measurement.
{"formula": "V3Sb", "space_group": "Pm-3n", "property": "electron–phonon coupling and superconductivity", "method": {"name": "Harmonic phonons and their coupling to the electrons by linear response in r²SCAN, without spin–orbit coupling, and then the isotropic Eliashberg equations, with an assumed μ* of 0.13, the conventional value (arXiv:cond-mat/9604124), which we take at the phonons' root mean square energy", "program": "dft", "known_error": "In our tests on 39 superconductors it gave 0.3 to 5.5 times the measured transition temperature, and typically 1.3 times, on 20 its λ was typically 1.5 times the value inferred from experiment, and a few metals that hardly superconduct, or don't, got transitions of up to 12 K."}, "notes": ["The mesh of phonons stands for a supercell 15 Å wide. The electrons' smearing of 0.4 eV, with which the phonons were calculated, can hide a weak charge-density wave. For the sums over the Fermi surface, the phonons and their coupling were interpolated onto a much denser mesh.", "In our test, V and two compounds of Ni got three to five times their measured transitions, and other crystals that are rich in V, Cr or Ni may too.", "Our own script gets the gap at 0 K, which is Δ and not 2Δ, from the isotropic transition by Mitrović's fit, the coherence length from that gap, and the penetration depth from λ and the plasma energy, as means over directions for a crystal without defects."], "values": {"electron_phonon_coupling_lambda": 0.47, "lambda_by_the_element_that_moves": {"V": 0.39, "Sb": 0.08}, "three_lowest_branches_share_of_lambda_percent": 15, "most_strongly_coupled_share_of_the_zone_that_gives_half_of_lambda_percent": 12, "superconducting_temperature_K": 1.3, "superconducting_temperature_at_other_mu_star_K": {"0.10": 2.4, "0.16": 0.58}, "superconducting_temperature_anisotropic_K": 1.5, "superconducting_temperature_by_mcmillans_formula_K": 1.5, "superconducting_temperature_by_allen_and_dynes_formula_K": 1.5, "superconducting_gap_meV": 0.19, "gap_spread_percent": 66, "london_penetration_depth_nm": 130, "coherence_length_nm": 150, "sommerfeld_coefficient_with_phonon_enhancement_mJ_per_K2_per_mol_of_formula_units": 6.4, "states_of_both_spins_at_fermi_level_per_eV_per_atom": 0.46, "plasma_energy_eV": 1.8, "root_mean_square_fermi_speed_1e6_m_per_s": 0.2, "coupling_weighted_logarithmic_mean_phonon_energy_meV": 24, "coupling_weighted_root_mean_square_phonon_energy_meV": 27, "lambda_times_mean_square_phonon_energy_meV2": 340, "phonon_energy_below_which_half_of_lambda_lies_meV": 29, "highest_phonon_energy_meV": 36}, "structure": {"cell": {"a": 4.905}, "sites": [["V", "6c", 0.25, 0, 0.5], ["Sb", "2a", 0, 0, 0]], "relaxed_in": "r²SCAN", "starting_structure": "a measured one from the Crystallography Open Database"}, "measured": ["The measured superconducting critical temperature is 0.8 K (quoted by Alekseevskii, Soviet Physics Uspekhi, 1968)."], "ground_state": {"method": "r²SCAN", "program": "dft", "energy_above_hull_meV_per_atom": 0, "magnetic_order": "none"}, "notes_on_the_results": {"notes": ["The anisotropic transition temperature is from equations that let the gap vary over the Fermi surface, and follow the density of states away from the Fermi level. At a quarter of that temperature, the middle 90% of the states at the Fermi level have gaps of 0.13 to 0.27 meV, a spread of 66% of their mean.", "With an eighth of the points on the mesh for the Fermi surface, λ comes out 3% lower, and the transition 0.2 K lower. The density of states on the mesh for the Fermi surface is 5% below the converged one, so λ is probably about as much too low. The figure that is given for the states at the Fermi level is the converged one, and not the mesh's. The phonons' own mesh wasn't refined. The phonons were calculated directly at none of the wavevectors that would double the primitive cell, so an instability there could be missed."]}, "run_times": {"this_property": ["r²SCAN single point, 2 runs (8 atoms): 4 s (5×5×5 k-mesh) and 5 s (686 k-points) on 4 vCPUs (Intel Xeon).", "r²SCAN relaxation (8 atoms, 256 k-points, 4 steps): 9 s on 4 vCPUs (Intel Xeon Platinum 8259CL).", "r²SCAN relaxation (8 atoms, 500 k-points, 2 steps): 11 s on 16 vCPUs (Intel Xeon).", "r²SCAN DFPT electron–phonon coupling with its ground state, Boltzmann resistivity and Eliashberg equations (8 atoms, 6×6×6 k-mesh, 3×3×3 q-mesh, 18×18×18 fine k- and q-mesh): 54 min on 16 vCPUs (AMD EPYC).", "Together these used 14 vCPU-hours."]}}